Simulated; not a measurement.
{"formula": "PdZn", "space_group": "P4/mmm", "property": "optical response and colour of a metal", "method": {"name": "r²SCAN", "program": "dft", "known_error": "In our tests on 21 metals, its reflectance near 633 nm missed the measured one by 4 percentage points in the median, but by 19 to 28 in copper, TiN and AuAl₂, and in an earlier test by 38 in VN."}, "notes": ["The spectrum is that of independent particles, without local fields or spin–orbit coupling. The free electrons' damping isn't calculated, but taken as 0.1 eV. The transitions between bands are smeared by 0.1 eV, and their lifetimes, which would smooth peaks and dips, are left out.", "A reflectance is a flat surface's at normal incidence, and the colour is that of its mirror reflection in daylight. They and ε are means over polarisations. The film is free-standing and has that mean ε, and the sunlight is AM1.5G. The sphere is far smaller than the wavelength, and a value for a range is a mean over photon energy.", "The lowest plasmon is taken as the first energy at which ε₁ rises through zero with an ε₂ under 2, or under 5 if that zero is sharp."], "caution": "The crystal's structure or ground state is in some doubt; see the notes after the results.", "structure": {"cell": {"a": 2.885, "c": 3.346}, "sites": [["Pd", "1a", 0, 0, 0], ["Zn", "1d", 0.5, 0.5, 0.5]], "relaxed_in": "r²SCAN", "starting_structure": "a measured one from the Crystallography Open Database"}, "values": {"unscreened_plasma_energy_of_free_electrons_eV": 7.43, "least_unscreened_plasma_energy_over_polarisations_eV": 6.38, "polarisation_of_plasmon_and_onset": "along c", "lowest_plasmon_eV": null, "interband_onset_eV": null, "reflectance_percent": {"450 nm": 47, "550 nm": 55, "633 nm": 62, "650 nm": 63}, "permittivity_at_633_nm": {"ε1": -6.4, "ε2": 10}, "interband_ε2": {"0.5 eV": 13, "0.75 eV": 11, "1 eV": 13, "1.25 eV": 12, "1.5 eV": 10, "2 eV": 9.4, "3 eV": 9.3, "5 eV": 6.6}, "plasmonic_quality_−ε1/ε2_at_633_nm": 0.63, "colour_CIELAB": {"L*": 80, "a*": 1, "b*": 8, "C*": 8}, "sunlight_absorbed_by_an_opaque_piece_percent": 32, "daylight_through_a_10_nm_film_percent": 39, "width_of_hyperbolic_range_eV": 0.0, "absorption_of_a_small_sphere_in_water_um2_per_um3": {"400 to 700 nm": 25, "700 to 1350 nm": 5.0}, "mean_interband_ε2_from_800_to_2500_nm": 12}, "ground_state": {"method": "r²SCAN", "program": "dft", "energy_above_hull_meV_per_atom": 0, "magnetic_order": "none"}, "notes_on_the_results": {"notes": ["The free electrons' plasma energy is 7.43 eV (6.4 across c and 9.2 along c). The plasmon is given for light polarised along c, where the crystal conducts best. That polarisation's ε₁ first rises through zero at 4.17 eV, but with an ε₂ of 6.1 that is too damped to count as a plasmon. That polarisation has no plasmon up to 24 eV.", "Up to 8 eV, the mean ε₂ of the transitions between bands has a local peak of 13 at 1.0 eV. For light polarised along c, the ε₂ of the transitions between bands is already over 1 at 0.3 eV, the lowest energy that is looked at, so no onset is given.", "At 633 nm, by axis, ε is −3.6 + 12i across c and −12 + 5.6i along c. Depending on the polarisation, it reflects 53% across c and 80% along c, a contrast of 28 points by the unrounded values.", "The absorption of a small sphere of it in water has no strong, clear peak between 0.5 and 5 eV, but rises to 57 μm² per μm³ by 5 eV. The sphere's plasmon needs ε₁ near −3.5 and a small ε₂.", "From 4.57 eV to 5.25 eV, ε₁ is negative for one polarisation and positive for another, and that is the widest of several such stretches. But to count as hyperbolic it has to be larger in size than ε₂ in both, and no such range is 0.05 eV wide. Within that stretch it comes nearest at 4.88 eV, where ε is 2.0 + 6.3i across c and −1.5 + 6.3i along c.", "The remaining notes are on the crystal's structure and ground state.", "Learned potentials relaxed some other structures of this formula and put them higher, and DFT didn't calculate them, so one may still be lower."]}, "run_times": {"this_property": ["r²SCAN single point with independent-particle optics (2 atoms, 2,048 k-points, 15 empty bands): 62 s on 4 vCPUs (AMD EPYC)."]}}